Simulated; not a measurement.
{"formula": "Ba2PtO4", "space_group": "I4_1/acd", "property": "relaxed structure and formation energy", "method": {"name": "r²SCAN", "program": "our DFT code", "known_error": "On oxides and halides in our tests, it missed measured formation enthalpies by 0.07 eV per atom and volumes by 1% on average. Its competing phases and elements may have used any of our builds. Put on one zero, their energies agreed within 0.13 meV per atom in nine of ten, but about one magnetic run in fifty ended in another state."}, "notes": ["A learned potential took the relaxation's first steps, and DFT finished it. No distortion of lower symmetry was looked for, except any that an order of spins or orbitals brings, so the crystal may be unstable against one.", "The values with spin–orbit coupling rest on a further run, with no atom moved. All the others leave it out. In our tests on six compounds, our DFT code and VASP differed by 0.01 eV per atom on average in the coupling's effect on the formation energy.", "The hull is built from a list of measured and predicted phases of these elements, in the same method. Most of those were relaxed by a learned potential and then loosely by DFT, which in a few left the potential's cell as it was.", "In our tests the cohesive energies of 22 transition metals missed by 0.4 eV per atom on average, and a compound carries its elements' errors in proportion.", "A label such as O1 counts that element's sites, in the structure's order.", "The formation energy is relative to bcc Ba, fcc Pt and O₂ molecules.", "Our list of phases has no other structure of this formula, so none was compared.", "Its two gaps alone don't show whether spin–orbit coupling has inverted the bands."], "caution": "Some of these results are doubtful; see the notes after them.", "values": {"formation_energy_eV_per_atom": -2.035, "energy_above_hull_meV_per_atom": 42, "cohesive_energy_eV_per_atom": 5.05, "band_gap_eV": 0.21, "gap_is_direct": true, "least_direct_gap_eV": 0.21, "density_g_per_cm3": 8.06, "volume_Å3_per_atom": 15.7, "magnetic_order": "none", "formation_energy_with_spin_orbit_eV_per_atom": -2.052, "band_gap_with_spin_orbit_eV": 0.37, "least_direct_gap_with_spin_orbit_eV": 0.38, "dimensions_of_bonding": 3, "is_polar": false, "nearest_neighbours_Å": {"Pt–O": 2.04, "Ba–O": 2.6}, "neighbours": {"Ba": "7 O (2 at 2.60, 1 at 2.71 and 4 at 2.84 Å) [2 more O at 3.13 Å]", "Pt": "6 O (4 at 2.04 and 2 at 2.08 Å) [PtO₆ octahedron]", "O1": "1 Pt at 2.08 Å and 5 Ba (1 at 2.71 and 4 at 2.84 Å)", "O2": "2 Pt at 2.04 Å (159° apart) and 2 Ba at 2.60 Å"}, "shortest_distances_of_other_pairs_Å": {"Ba–Pt": 3.49, "Ba–Ba": 3.97}, "lowest_mixture_of_other_formulas": [{"formula": "Ba5Pt2O9", "space_group": "P321", "share_of_atoms": 0.762, "formation_energy_eV_per_atom": -2.183, "structure_is_from": "the Materials Project"}, {"formula": "BaPtO3", "space_group": "P6_3cm", "share_of_atoms": 0.238, "formation_energy_eV_per_atom": -1.738, "structure_is_by_analogy": true}], "energy_above_that_mixture_meV_per_atom": 42}, "structure": {"origin_choice": 2, "cell": {"a": 5.681, "c": 27.243}, "sites": [["Ba", "16d", 0, 0.25, 0.0509], ["Pt", "8a", 0, 0.25, 0.375], ["O", "16d", 0, 0.25, 0.2988], ["O", "16f", 0.2029, 0.4529, 0.125]], "relaxed_in": "r²SCAN", "before_relaxation": {"source": "a calculated one from the Alexandria database", "space_group": "I4_1/acd", "origin_choice": 2, "cell": {"a": 5.758, "c": 27.623}, "sites": [["Ba", "16d", 0, 0.25, 0.0508], ["Pt", "8a", 0, 0.25, 0.375], ["O", "16d", 0, 0.25, 0.2986], ["O", "16f", 0.2, 0.45, 0.125]]}}, "notes_on_the_results": {"notes": ["With a gap as narrow as this crystal's, r²SCAN can put the wrong valley lowest, as it does in Ge.", "Through its 7 O, Ba shares edges with 9 Ba and 4 Pt, and corners with 4 Ba and 1 Pt. Through its 6 O, Pt shares edges with 8 Ba, and corners with 2 Ba and 4 Pt (Pt–O–Pt 159°).", "No moments survive from a start with parallel spins.", "The band gap is direct, at the zone-boundary point k = (0, 0, 1). Here k is in the reciprocal axes of the conventional cell.", "In r²SCAN, a gap as narrow as this crystal's is often half the real one, or less."]}, "run_times": {"relaxation_and_ground_state": ["The learned potential PET-MAD, first guess at the structure, which DFT may not use (28 atoms): 12 s on 4 vCPUs (Intel Xeon).", "Our DFT code, r²SCAN single point, 5 runs (28 atoms): from 11 s (25 k-points) to 36 s (25 k-points, spin-polarised) on 4 vCPUs, summing to 1.7 min.", "Our DFT code, r²SCAN single point (28 atoms, 200 k-points): 17 s on 16 vCPUs (Intel Xeon).", "Our DFT code, r²SCAN relaxation (28 atoms, 75 k-points, 5 steps): 12 s on 16 vCPUs (Intel Xeon).", "Our DFT code, r²SCAN single point with band energies (28 atoms, 64 k-points, bands at 46 k-points): 15 s on 16 vCPUs (Intel Xeon).", "Our DFT code, r²SCAN single point with band energies (28 atoms, 64 k-points, bands at 7 k-points): 24 s on 4 vCPUs (Intel Xeon).", "Our DFT code, r²SCAN+SOC single point with band energies, 2 runs (28 atoms, 25 k-points): 15 s (bands at 6 k-points) and 18 s (with a search for the band edges over many further k-points) on 16 vCPUs (AMD EPYC).", "Together these used 30 vCPU-minutes."]}}